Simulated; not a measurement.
{"formula": "NbMnB4", "space_group": "Pbam", "property": "electric field gradients and quadrupole couplings", "method": {"name": "r²SCAN", "program": "dft", "known_error": "In our tests on 74 crystals, none a known magnet or with a U, 83 quadrupole couplings lay typically 10% from the measured ones, but small ones can be far off, and in four salts with nearly degenerate d orbitals Fe's Mössbauer splittings were mostly 1.6 to 3 times too large."}, "notes": ["The gradients are for atoms at rest. Vzz is the tensor's principal value of largest size. A coupling is the size of eQVzz/h, for the isotope's tabulated quadrupole moment Q (Stone, IAEA, INDC(NDS)-0833, 2021). A site's number counts its element's sites in the structure's order.", "The gradients are those of the magnetic state, whose order, uneven filling of the orbitals or slight distortion can give a site a gradient or an asymmetry that the structure's symmetry forbids. Where it makes a site's atoms differ, the largest is given. An NQR line leaves out the hyperfine field of that order, which would split it.", "The remaining notes are on the crystal's structure and ground state.", "r²SCAN can give a metal moments that are too large, or that the real one lacks, and can choose the wrong order."], "caution": "Some of these results are doubtful; see the notes after them.", "values": {"sites": {"Nb": {"Vzz_1e21_V_per_m2": 2.72, "asymmetry": 1.0, "isotope": "93Nb", "quadrupole_coupling_size_MHz": 21.1, "highest_NQR_line_MHz": 3.21}, "Mn": {"Vzz_1e21_V_per_m2": -2.57, "asymmetry": 0.03, "isotope": "55Mn", "quadrupole_coupling_size_MHz": 20.5, "highest_NQR_line_MHz": 6.16}, "B1": {"Vzz_1e21_V_per_m2": -0.8, "asymmetry": 0.03, "Vzz_axis": "at 14° to its shortest bond (to B)", "isotope": "11B", "quadrupole_coupling_size_MHz": 0.784, "highest_NQR_line_MHz": 0.392}, "B2": {"Vzz_1e21_V_per_m2": 0.45, "asymmetry": 0.74, "Vzz_axis": "along c", "isotope": "11B", "quadrupole_coupling_size_MHz": 0.437, "highest_NQR_line_MHz": 0.238}, "B3": {"Vzz_1e21_V_per_m2": -1.09, "asymmetry": 0.23, "Vzz_axis": "towards a neighbouring B", "isotope": "11B", "quadrupole_coupling_size_MHz": 1.07, "highest_NQR_line_MHz": 0.538}, "B4": {"Vzz_1e21_V_per_m2": -0.77, "asymmetry": 0.2, "Vzz_axis": "towards a neighbouring B", "isotope": "11B", "quadrupole_coupling_size_MHz": 0.754, "highest_NQR_line_MHz": 0.38}}}, "structure": {"cell": {"a": 5.728, "b": 11.202, "c": 3.175}, "sites": [["Nb", "4g", 0.1356, 0.1534, 0], ["Mn", "4g", 0.1346, 0.4107, 0], ["B", "4h", 0.0224, 0.694, 0.5], ["B", "4h", 0.118, 0.5483, 0.5], ["B", "4h", 0.1298, 0.9669, 0.5], ["B", "4h", 0.205, 0.8115, 0.5]], "relaxed_in": "r²SCAN", "starting_structure": "a calculated one from the Alexandria database"}, "ground_state": {"method": "r²SCAN", "program": "dft", "energy_above_hull_meV_per_atom": 126, "magnetic_order": "antiferromagnetic"}, "notes_on_the_results": {"notes": ["By Löwdin's projections, B1's p orbital along the axis of Vzz holds 0.90 electrons, and the two across it 0.86 each on average; B3's p orbital along the axis of Vzz holds 0.92 electrons, and the two across it 0.85 each on average; B4's p orbital along the axis of Vzz holds 0.90 electrons, and the two across it 0.87 each on average. These counts move charge from anions to cations, so they compare only between sites with like neighbours, and to about 0.03 electron. In our tests an imbalance of under 0.2 electron followed the gradient poorly.", "At Nb and Mn, a coarser mesh of k-points may change the gradient by up to a quarter, or by 0.04 × 10²¹ V/m² where it is small.", "Where the asymmetry is near 1, Vzz's sign and axis say little.", "The remaining notes are on the crystal's structure and ground state.", "Against the structure on which the magnetic orders were first compared, the lowest one's relaxation strains the crystal by up to 1.4%."]}, "run_times": {"this_property": ["r²SCAN single point with electric field gradients, 2 runs (48 atoms, spin-polarised): 62 s (144 k-points) and 1.7 min (252 k-points) on 16 vCPUs (Intel Xeon).", "r²SCAN single point (48 atoms, 320 k-points, spin-polarised): 2.6 min on 16 vCPUs (Intel Xeon).", "Together these used 85 vCPU-minutes."]}}